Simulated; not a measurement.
{"formula": "Ca2VN3", "space_group": "Cmce", "property": "relaxed structure and formation energy", "method": {"name": "r²SCAN", "program": "dft", "known_error": "On compounds other than oxides and halides in our tests, it missed measured formation enthalpies by 0.06 eV per atom and volumes by 1.6% on average. Its competing phases and elements may have used any of our builds. Put on one zero, their energies agreed within 0.13 meV per atom in nine of ten, but about one magnetic run in fifty ended in another state."}, "notes": ["A learned potential took the relaxation's first steps, and DFT finished it. No distortion of lower symmetry was looked for, except any that an order of spins or orbitals brings, so the crystal may be unstable against one.", "The hull is built from a list of measured and predicted phases of these elements, in the same method. Most of those were relaxed by a learned potential and then loosely by DFT, which in a few left the potential's cell as it was.", "In our tests the cohesive energies of 22 transition metals missed by 0.4 eV per atom on average, and a compound carries its elements' errors in proportion.", "A label such as Ca1 counts that element's sites, in the structure's order.", "The formation energy is relative to fcc Ca, bcc V and N₂ molecules.", "The gap in r²SCAN is typically 20 to 30% too narrow, by our tests."], "structure": {"cell": {"a": 5.542, "b": 10.52, "c": 11.567}, "sites": [["Ca", "8f", 0, 0.045, 0.1469], ["Ca", "8f", 0, 0.1364, 0.5775], ["V", "8f", 0, 0.2496, 0.8392], ["N", "8e", 0.25, 0.3038, 0.25], ["N", "8f", 0, 0.084, 0.3648], ["N", "8f", 0, 0.1581, 0.966]], "relaxed_in": "r²SCAN", "before_relaxation": {"source": "a guess, made by putting other elements into another crystal's structure, and relaxing or resizing it with learned potentials", "space_group": "Cmce", "cell": {"a": 5.635, "b": 10.526, "c": 11.538}, "sites": [["Ca", "8f", 0, 0.0456, 0.1468], ["Ca", "8f", 0, 0.1365, 0.578], ["V", "8f", 0, 0.2496, 0.8392], ["N", "8e", 0.25, 0.3019, 0.25], ["N", "8f", 0, 0.0834, 0.3648], ["N", "8f", 0, 0.1583, 0.9667]]}}, "values": {"formation_energy_eV_per_atom": -1.405, "energy_above_hull_meV_per_atom": 9, "cohesive_energy_eV_per_atom": 5.27, "band_gap_eV": 1.74, "gap_is_direct": true, "least_direct_gap_eV": 1.74, "density_g_per_cm3": 3.41, "volume_Å3_per_atom": 14.05, "magnetic_order": "none", "dimensions_of_bonding": 3, "is_polar": false, "nearest_neighbours_Å": {"V–N": 1.75, "Ca–N": 2.41}, "neighbours": {"Ca1": "7 N at 2.41 to 3.13 Å and 2 V at 3.10 Å [2 more N at 3.28 Å]", "Ca2": "7 N (5 at 2.41 to 2.52 and 2 at 2.83 Å) [distorted CaN₇ pentagonal bipyramid]", "V": "4 N (1 at 1.75, 1 at 1.78 and 2 at 1.82 Å) [VN₄ tetrahedron, angles 99 to 114°]", "N1": "2 V at 1.82 Å (144° apart) and 4 Ca (2 at 2.51 and 2 at 3.13 Å)", "N2": "1 V at 1.78 Å and 5 Ca at 2.41 to 2.80 Å", "N3": "1 V at 1.75 Å and 5 Ca (3 at 2.41 to 2.52 and 2 at 2.83 Å)"}, "shortest_distances_of_other_pairs_Å": {"Ca–V": 3.01, "Ca–Ca": 3.38, "V–V": 3.45}, "lowest_mixture_of_other_formulas": [{"formula": "Ca7V3N9", "space_group": "P2_1/m", "share_of_atoms": 0.905, "formation_energy_eV_per_atom": -1.331, "structure_is_from": "the Materials Project"}, {"formula": "N2", "space_group": "Pa-3", "share_of_atoms": 0.048, "formation_energy_eV_per_atom": -0.016, "structure_is_from": "the Materials Project"}, {"formula": "VN", "space_group": "P-6m2", "share_of_atoms": 0.048, "formation_energy_eV_per_atom": -1.355, "structure_is_from": "the Materials Project"}], "energy_above_that_mixture_meV_per_atom": -135}, "measured": ["Measured on Ca2VN3 (C2/c): volume 14.09 Å³/atom (293 K, diffraction)."], "notes_on_the_results": {"notes": ["Through its 7 N, Ca1 shares faces with 5 Ca and 1 V, edges with 3 Ca, and corners with 5 Ca and 6 V. Through its 7 N, Ca2 shares faces with 3 Ca, edges with 5 Ca and 4 V, and corners with 7 Ca and 1 V. Through its 4 N, V shares a face with 1 Ca, edges with 4 Ca, and corners with 7 Ca and 2 V (V–N–V 144°).", "The crystal lies 9 meV per atom above another structure of this formula, a measured one (COD 8100807) in space group C2/c. That structure has a formation energy of −1.414 eV per atom and 14.0 Å³ per atom, and is listed with 24 atoms in its primitive cell. On its own mesh of k-points, that structure's gap is 2.0 eV in r²SCAN.", "The relaxed crystal is itself among the listed phases, one built by analogy with a form of Ba₂VN₃.", "No moments survive from a start with parallel spins.", "The band gap is direct, at Γ."]}, "run_times": {"relaxation_and_ground_state": ["The learned potential PET-OMat, first guess at the structure, which DFT may not use (24 atoms): 10 s on 4 vCPUs (AMD EPYC).", "r²SCAN single point (24 atoms, 32 k-points, spin-polarised): 23 s on 4 vCPUs (AMD EPYC).", "r²SCAN single point (24 atoms, 120 k-points): 14 s on 16 vCPUs (AMD EPYC).", "r²SCAN relaxation (24 atoms, 32 k-points, 5 steps): 12 s on 16 vCPUs (AMD EPYC).", "r²SCAN single point with band energies (24 atoms, 32 k-points, bands at 56 k-points): 11 s on 16 vCPUs (AMD EPYC).", "r²SCAN single point with band energies (24 atoms, 32 k-points, bands at 4 k-points): 12 s on 4 vCPUs (AMD EPYC).", "Together these used 13 vCPU-minutes."]}}